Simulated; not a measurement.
{"formula": "SrSe", "space_group": "Fm-3m", "property": "point defect", "of": {"defect": "Na on Sr's site"}, "method": {"name": "r²SCAN+rVV10 supercell at one k-point, searched from several starting structures in PBEsol, corrected for its size, and set against HSE06's band edges", "program": "VASP 6.6.1, with our DFT code for the band edges and the permittivity, and pydefect 0.10.1 for the correction", "known_error": "Twenty-four acceptors' levels were 0.26 eV from measured ones on average, and mostly too deep, and localised holes were up to 0.8 eV too deep; formation energies were 0.5 eV off for Schottky and Frenkel pairs, nearly all in halides, and a like calculation of neutral oxygen vacancies was 0.8 eV off."}, "notes": ["Charges from +1 to −1 were calculated, in a supercell of 54 atoms whose images lie 13.2 Å apart. There, at one mean-value k-point, away from Γ, VASP relaxed ten defect structures with PBEsol, and then, with r²SCAN+rVV10, the best at each charge that the defect held. A relaxation stops, often at its first step in the second functional, once it is predicted to gain under 4 meV more in the first or 8 meV in the second, and that gain is counted. One that runs out of steps may have up to 50 meV left. The size correction (after Kumagai and Oba) uses a static permittivity of 10.2.", "The remaining notes are on the crystal's structure and ground state.", "The gap in r²SCAN+rVV10 is typically 20 to 30% too narrow, by our tests."], "caution": "Some of these results are doubtful; see the notes after them.", "values": {"host_band_gap_eV": 3.06, "stable_charges": [0, -1], "further_charges_may_be_stable": true, "transition_levels": [{"charges": "0/-1", "above_valence_band_eV": 0.39, "below_conduction_band_eV": 2.67, "kind": "hole localised at the defect"}], "formation_energy_with_fermi_level_at_valence_band_top_eV": {"+1": 1.6, "0": 1.0, "-1": 1.39}, "formation_energy_with_fermi_level_in_mid_gap_eV": -0.14, "growth_for_these_energies": {"favours_the_defect": "most", "chemical_potentials_from_elements_at_0_K_eV": {"Na": -1.78, "Sr": -4.58}, "in_equilibrium_with": ["solid Na₂Se₂ from the Materials Project"]}, "unpaired_electrons": {"0": 1, "-1": 0}, "capture_of_a_carrier": {"charge_before": 0, "captures": "electron", "zero_phonon_line_eV": 2.67, "relaxation_energy_eV": 0.37, "mean_phonon_energy_meV": 20, "huang_rhys_factor": 18.6, "classical_barrier_to_nonradiative_capture_eV": 3.61, "emission_peak_if_radiative_eV": 2.3, "emission_width_at_300_K_eV": 0.33}}, "structure": {"cell": {"a": 6.243}, "sites": [["Sr", "4a", 0, 0, 0], ["Se", "4b", 0.5, 0.5, 0.5]], "relaxed_in": "r²SCAN+rVV10", "starting_structure": "a measured one from the Crystallography Open Database"}, "ground_state": {"method": "r²SCAN+rVV10", "program": "our DFT code", "energy_above_hull_meV_per_atom": 0, "magnetic_order": "none"}, "notes_on_the_results": {"notes": ["Aligned by the mean electrostatic potential, HSE06's valence-band top lies 0.32 eV below r²SCAN+rVV10's, and its conduction-band bottom 0.18 eV above r²SCAN+rVV10's, whose gap is 2.57 eV with the supercell's settings. Unless it is said below, a deep level stays put while those edges move, so its depth changes by that edge's shift.", "At the level (0/−1) the hole is localised on a single Se (one with 1 Na and 5 Sr neighbours). Its energy is taken from the orbital that it empties, in the distorted cell with that orbital filled, since r²SCAN would spread it out, and moves with the valence-band top from r²SCAN to HSE06. It isn't known whether the defect can turn positive, since no starting structure put a second hole into the first one's distortion.", "At a charge of −1, it has 6 Se at 3.16 Å, where Sr had 6 Se at 3.12 Å. At a charge of 0 the defect has the localised hole. 50% of its orbital is on one Se, with 24% in all on two more Se, up to 4.4 Å away. The first Se's 5 bonds to Sr, of 3.09 Å, lengthen by between 0.06 and 0.11 Å, and its bond to Na, of 3.15 Å, lengthens by 0.19 Å.", "At a charge of +1 it or the atoms near it can rearrange, but the best such structure that was found misses being stable by 0.61 eV where it comes nearest: it has 6 Se at 2.83 to 3.24 Å, where Sr had 6 Se at 3.12 Å, and lies 0.6 Å off the site, and 2 Se atoms have moved 1.0 Å towards the defect's site, and two Se have formed a bond of 2.45 Å.", "At a charge of 0 the defect can capture an electron from the conduction-band bottom, which frees 2.67 eV. The atoms then move, by 2.2 amu^½ Å in mass-weighted distance, and give 0.37 eV to phonons, so the emission peaks at 2.30 eV. Of that relaxation, 0.18 eV is the correction for the cell's size, mostly for the ions' polarisation beyond it. The motion and its forces are only those within the cell. By the forces that set off that motion, the phonons' mean energy is 20 meV, and so the Huang–Rhys factor is 19. That makes the band 0.20 eV wide at half its height in the cold, and 0.33 eV at 300 K. The two states' parabolas cross 3.6 eV up, which is the classical barrier to capture without light. Any error in HSE06's gap passes into these energies. Stiff modes rule the phonons' mean energy, so the Huang–Rhys factor is a lower bound. In our tests in GaN, this method's emission peaks were 0.15 to 0.9 eV too low.", "With the Fermi level less than 1.68 eV below the conduction-band bottom its energy is below zero, so it would form until it had pushed the Fermi level back.", "Only the nearest neighbours are listed, so longer bonds may be left out. HSE06 often makes so wide a gap too narrow, by a few tenths of an eV or, in the widest, by over 2 eV, so levels may lie further from one edge or both than is given, and one just inside the true gap may be missed. The edges' error also passes into the formation energies of charged states, and of those with a shallow or localised carrier."]}, "run_times": {"this_property": ["Our DFT code, r²SCAN single point, 2 runs (2 atoms): 4 s (5×5×5 k-mesh) and 5 s (9×9×9 k-mesh) on 4 vCPUs (AMD EPYC).", "Our DFT code, r²SCAN single point with band energies, 2 runs (2 atoms, 5×5×5 k-mesh): 3 s (bands at 6 k-points) and 5 s (bands at 46 k-points) on 4 vCPUs (AMD EPYC).", "Our DFT code, HSE06 single point with band energies (2 atoms, 5×5×5 k-mesh, bands at 1 k-point): 9 s on 16 vCPUs (Intel Xeon).", "Our DFT code, r²SCAN single point with band energies (2 atoms, 7×7×7 k-mesh, bands at 4 k-points): 6 s on 4 vCPUs (Intel Xeon).", "Our DFT code, r²SCAN DFPT Γ-point phonons, permittivity and Born charges with their ground state (2 atoms, 5×5×5 k-mesh, further k-points of its own for the field's response): 25 s on 4 vCPUs (Intel Xeon).", "pydefect, finite-size charge corrections, 12 runs: 2 to 4 s each on 4 vCPUs (AMD EPYC), summing to 29 s.", "Its runs, timed or not, include those on the perfect crystal, and any on an element, but not those behind its hull of competing phases."]}}